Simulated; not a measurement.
{"formula": "CsCrP2Se5S2", "space_group": "C2", "property": "Bader charges", "method": {"name": "r²SCAN+rVV10, with Bader's analysis of the density", "program": "our DFT code", "known_error": "In our tests on over 100 crystals, our DFT code's and VASP's mean charges of an element differed by 0.01 e in the median, and by about 0.3 e at most, in perchlorates, where our DFT code's match a calculation with all the electrons."}, "notes": ["Sites are numbered by element in the order of the structure's list, and are given only where an element's atoms differ by 0.05 e or more.", "A Bader charge is not an oxidation state: in a salt it's usually smaller, and in an alloy it also counts how the atoms share the space.", "Our own script averages the atoms' charges, and gives any maximum of the density on a bond between two like atoms of a non-metal or metalloid to those atoms.", "The remaining notes are on the crystal's structure and ground state.", "Without a U, the gap in r²SCAN+rVV10 of a compound with moments on an open d shell can be several times too narrow.", "r²SCAN+rVV10 can choose the wrong magnetic order, or give one to a crystal that really has none."], "structure": {"cell": {"a": 9.039, "b": 9.729, "c": 6.946, "beta": 99.29}, "sites": [["Cs", "2a", 0, 0, 0], ["Cr", "2b", 0, 0.5807, 0.5], ["P", "4c", 0.2013, 0.2395, 0.5767], ["Se", "2b", 0, 0.0944, 0.5], ["Se", "4c", 0.1472, 0.6118, 0.2197], ["Se", "4c", 0.1824, 0.7581, 0.6749], ["S", "4c", 0.1452, 0.4115, 0.7099]], "relaxed_in": "r²SCAN+rVV10", "starting_structure": "a calculated one from the Open Quantum Materials Database"}, "values": {"mean_charges_e": {"Cs": 0.84, "Cr": 1.31, "P": 0.84, "Se": -0.43, "S": -0.84}, "charges_of_unlike_sites_e": {"Se1": -0.27, "Se2": -0.47, "Se3": -0.46}, "mean_basin_volumes_Å3": {"Cs": 38.3, "Cr": 10.6, "P": 13.6, "Se": 32.3, "S": 30.6}}, "ground_state": {"method": "r²SCAN+rVV10", "program": "our DFT code", "energy_above_hull_meV_per_atom": 0, "magnetic_order": "antiferromagnetic"}, "run_times": {"this_property": ["Our DFT code, r²SCAN+rVV10 single point with Bader charges (22 atoms, 64 k-points, spin-polarised): 2.6 min on 16 vCPUs (Intel Xeon)."]}}